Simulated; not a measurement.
{"formula": "Tl2Te2O5", "space_group": "P2_1/c", "property": "electric field gradients and quadrupole couplings", "method": {"name": "r²SCAN+rVV10", "program": "dft", "known_error": "In our tests on 74 crystals, 83 quadrupole couplings of various elements lay typically 10% from the measured ones, and within 25% four times in five, though small ones can be far off."}, "notes": ["The gradients are for atoms at rest. Vzz is the tensor's principal value of largest size. A coupling is the size of eQVzz/h, for the isotope's tabulated quadrupole moment Q (Stone, IAEA, INDC(NDS)-0833, 2021). A site's number counts its element's sites in the structure's order.", "Spin–orbit coupling is left out, which can move the gradients at and beside Tl and Te. In our tests it moved some heavy elements' by next to nothing, and Bi's in Bi₂Se₃ by over half.", "We haven't compared a gradient at Tl1 and Tl2 with measurement, so the known error doesn't cover it.", "The remaining notes are on the crystal's structure and ground state.", "The gap in r²SCAN+rVV10 is typically 20 to 30% too narrow, by our tests.", "With spin–orbit coupling a gap in r²SCAN+rVV10 is usually too narrow, so it needn't be nearer the real one than the gap without."], "caution": "Some of these results are doubtful; see the notes after them.", "structure": {"cell": {"a": 7.089, "b": 12.042, "c": 8.392, "beta": 115.87}, "sites": [["Tl", "4e", 0.009, 0.2125, 0.2773], ["Tl", "4e", 0.273, 0.5544, 0.0121], ["Te", "4e", 0.2823, 0.0297, 0.0036], ["Te", "4e", 0.4443, 0.2044, 0.7111], ["O", "4e", 0.2197, 0.173, 0.0956], ["O", "4e", 0.2272, 0.1274, 0.7376], ["O", "4e", 0.3814, 0.1548, 0.4811], ["O", "4e", 0.3764, 0.5462, 0.729], ["O", "4e", 0.4445, 0.5937, 0.4263]], "relaxed_in": "r²SCAN+rVV10", "starting_structure": "a calculated one from the Materials Project"}, "values": {"sites": {"Tl1": {"Vzz_1e21_V_per_m2": -21.2, "asymmetry": 0.32}, "Tl2": {"Vzz_1e21_V_per_m2": -9.34, "asymmetry": 1.0}, "Te1": {"Vzz_1e21_V_per_m2": -48.7, "asymmetry": 0.16}, "Te2": {"Vzz_1e21_V_per_m2": -53.0, "asymmetry": 0.54}, "O1": {"Vzz_1e21_V_per_m2": 8.62, "asymmetry": 0.72, "Vzz_axis": "at 27° to its shortest bond (to Te)", "isotope": "17O", "quadrupole_coupling_size_MHz": 5.34, "highest_NQR_line_MHz": 1.48}, "O2": {"Vzz_1e21_V_per_m2": 11.0, "asymmetry": 0.08, "Vzz_axis": "towards a neighbouring Te", "isotope": "17O", "quadrupole_coupling_size_MHz": 6.82, "highest_NQR_line_MHz": 2.04}, "O3": {"Vzz_1e21_V_per_m2": 10.4, "asymmetry": 0.21, "Vzz_axis": "towards a neighbouring Te", "isotope": "17O", "quadrupole_coupling_size_MHz": 6.45, "highest_NQR_line_MHz": 1.92}, "O4": {"Vzz_1e21_V_per_m2": 9.03, "asymmetry": 0.55, "Vzz_axis": "at 14° to its shortest bond (to Te)", "isotope": "17O", "quadrupole_coupling_size_MHz": 5.59, "highest_NQR_line_MHz": 1.59}, "O5": {"Vzz_1e21_V_per_m2": 10.4, "asymmetry": 0.76, "Vzz_axis": "at 16° to its shortest bond (to Te)", "isotope": "17O", "quadrupole_coupling_size_MHz": 6.43, "highest_NQR_line_MHz": 1.77}}}, "ground_state": {"method": "r²SCAN+rVV10", "program": "dft", "energy_above_hull_meV_per_atom": 0, "magnetic_order": "none"}, "notes_on_the_results": {"notes": ["By Löwdin's projections, O2's p orbital along the axis of Vzz holds 1.46 electrons, and the two across it 1.76 each on average; O3's p orbital along the axis of Vzz holds 1.46 electrons, and the two across it 1.75 each on average; O5's p orbital along the axis of Vzz holds 1.48 electrons, and the two across it 1.77 each on average. These counts move charge from anions to cations, so they compare only between sites with like neighbours, and to about 0.03 electron. In our tests such counts followed large changes of a gradient, but not always those of about 10%.", "Where the asymmetry is near 1, Vzz's sign and axis say little.", "The remaining notes are on the crystal's structure and ground state.", "The ground state's band edges weren't searched for again with spin–orbit coupling, so its gap with that may be too wide."]}, "run_times": {"this_property": ["r²SCAN+rVV10 single point with electric field gradients (36 atoms, 72 k-points): 28 s on 16 vCPUs (AMD EPYC).", "r²SCAN+rVV10 single point (36 atoms, 72 k-points): 41 s on 16 vCPUs (AMD EPYC).", "Together these used 18 vCPU-minutes."]}}